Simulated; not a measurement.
{"formula": "Ag3VSe2S2", "space_group": "Cmm2", "property": "Seebeck coefficient against doping and temperature", "of": {"carriers": "electrons"}, "method": {"name": "Boltzmann equation at a constant relaxation time, on HSE06's bands with spin–orbit coupling", "program": "The DFT code and BoltzTraP2 26.3.1", "known_error": "In our tests on 16 doped crystals with gaps under 1 eV in r²SCAN, it missed 66 measured coefficients by 20 μV/K in the median, and nine in ten by under 70. Our tests had bands that were fitted to HSE06's levels at fewer k-points."}, "notes": ["Each mass is that of one parabolic band with as many electrons and the same conductivity or Seebeck coefficient.", "The values without an axis are for grains of all orientations side by side.", "While one sign of carrier conducts, the coefficient depends on how the relaxation time changes with energy, and not on its length. The second set of values has scattering in proportion to the density of states, which in doped crystals missed measurements by more, nearly always falling short, and sometimes had the wrong sign.", "Doping only moves the Fermi level in the static crystal's bands, which is crude at 10²¹ per cm³. Phonon drag and polarons are left out, and whether the crystal can be so doped or so heated isn't calculated.", "The remaining notes are on the crystal's structure and ground state.", "r²SCAN+rVV10 puts Cu's and Ag's filled d levels too high, so such a compound's gap is typically 0.6 to 1.1 eV too narrow, and can close."], "caution": "Some of these results are doubtful; see the notes after them.", "values": {"net_doping_per_cm3": [1e+18, 1e+19, 1e+20, 1e+21], "seebeck_coefficient_microvolt_per_K": {"300 K": [-782, -584, -388, -204], "600 K": [-850, -652, -454, -256], "900 K": [-849, -673, -474, -275]}, "seebeck_coefficient_with_scattering_by_density_of_states_microvolt_per_K": {"300 K": [-663, -466, -273, -128], "600 K": [-819, -621, -425, -242], "900 K": [-644, -669, -474, -279]}, "seebeck_coefficient_by_axis_microvolt_per_K": {"a": {"300 K": [-773, -575, -379, -198], "600 K": [-852, -654, -456, -259], "900 K": [-860, -683, -485, -286]}, "b": {"300 K": [-776, -577, -382, -200], "600 K": [-846, -647, -449, -251], "900 K": [-841, -666, -467, -267]}, "c": {"300 K": [-803, -605, -407, -216], "600 K": [-854, -655, -457, -257], "900 K": [-847, -670, -472, -271]}}, "conductivity_over_relaxation_time_1e18_per_ohm_m_s": {"300 K": [0.005, 0.05, 0.49, 4.4], "600 K": [0.0038, 0.038, 0.37, 3.6], "900 K": [0.0033, 0.032, 0.32, 3.1]}, "conductivity_over_relaxation_time_by_axis_1e18_per_ohm_m_s": {"a": {"300 K": [0.005, 0.05, 0.49, 4.3], "600 K": [0.0037, 0.037, 0.36, 3.5], "900 K": [0.0032, 0.032, 0.32, 3.1]}, "b": {"300 K": [0.0056, 0.056, 0.55, 4.9], "600 K": [0.0041, 0.041, 0.41, 3.9], "900 K": [0.0034, 0.034, 0.34, 3.3]}, "c": {"300 K": [0.0043, 0.043, 0.43, 4.1], "600 K": [0.0036, 0.036, 0.35, 3.5], "900 K": [0.0031, 0.03, 0.3, 3.0]}}, "undoped_seebeck_coefficient_microvolt_per_K": {"900 K": 800}, "undoped_seebeck_coefficient_with_scattering_by_density_of_states_microvolt_per_K": {"900 K": 874}, "undoped_seebeck_coefficient_by_axis_microvolt_per_K": {"a": {"900 K": 790}, "b": {"900 K": 812}, "c": {"900 K": 797}}, "undoped_conductivity_over_relaxation_time_1e18_per_ohm_m_s": {"900 K": 0.0011}, "undoped_conductivity_over_relaxation_time_by_axis_1e18_per_ohm_m_s": {"a": {"900 K": 0.0011}, "b": {"900 K": 0.0012}, "c": {"900 K": 0.001}}, "undoped_carriers_of_each_sign_per_cm3": {"900 K": 3.3e+16}, "fermi_level_above_the_conduction_band_bottom_eV": {"300 K": [-0.16, -0.1, -0.04, 0.02], "600 K": [-0.39, -0.28, -0.16, -0.03], "900 K": [-0.64, -0.46, -0.28, -0.09]}, "conductivity_mass_in_electron_masses": {"300 K": [5.6, 5.7, 5.7, 6.4], "600 K": [7.5, 7.5, 7.5, 7.8], "900 K": [8.8, 8.8, 8.8, 9.0]}, "seebeck_mass_in_electron_masses": {"300 K": [9.4, 9.4, 9.5, 9.9], "600 K": [7.9, 7.9, 7.9, 7.7], "900 K": [6.2, 6.2, 6.2, 6.0]}, "highest_power_factor_over_relaxation_time_1e10_W_per_m_K2_s": {"300 K": 18, "600 K": 24, "900 K": 24}, "doping_at_that_power_factor_per_cm3": {"300 K": 1e+21, "600 K": 1e+21, "900 K": 1e+21}, "seebeck_coefficient_at_that_power_factor_microvolt_per_K": {"300 K": -204, "600 K": -256, "900 K": -275}, "gap_of_these_bands_eV": 1.57}, "structure": {"cell": {"a": 8.184, "b": 8.775, "c": 5.996}, "sites": [["Ag", "2a", 0, 0, 0], ["Ag", "4c", 0.25, 0.25, 0.5033], ["V", "2a", 0, 0, 0.4994], ["Se", "4d", 0.2411, 0, 0.7286], ["S", "4e", 0, 0.2061, 0.2837]], "relaxed_in": "r²SCAN+rVV10", "starting_structure": "a calculated one from the Open Quantum Materials Database"}, "ground_state": {"method": "r²SCAN+rVV10", "program": "dft", "energy_above_hull_meV_per_atom": 102, "magnetic_order": "none"}, "notes_on_the_results": {"notes": ["The electrons are so heavy that they may hop rather than move in bands, which the calculation assumes.", "HSE06's levels were calculated at every k-point. A rough fit to them, from r²SCAN's bands, served only to choose the first of those k-points.", "The bands have a gap of 1.57 eV, against a gap of 0.79 eV in r²SCAN with spin–orbit coupling.", "Within 0.3 eV of their bottom, the conduction bands have minima at the zone-boundary point k = (0, 0, 0.5) (one valley), at the zone-boundary point k = (0.5, 0.5, 0) (2 valleys, 0.02 eV higher), at Γ (one valley, 0.04 eV higher), at a point near k = (0.48, 0.02, 0.12) (2 valleys, in one spin–orbit branch, 0.27 eV higher) and further off at other points. Here k is in the reciprocal axes of the conventional cell. Valleys with a barrier of under 15 meV between them count as one. Where the coupling parts the spins, a valley that is named for a point may lie beside it. Where two bands cross, the interpolation can make the crossing look like a valley.", "The sums count the calculated bands' states within 1.2 eV of the band edges, with BoltzTraP2's limit on the Fermi function's argument (fd._FD_XMAX) set to 60. For the second set, our script finds the mean squared velocity at each energy in bins of 0.005 meV, on up to eight randomly shifted k-meshes.", "BoltzTraP2 interpolated the bands from 180 k-points that symmetry leaves distinct, and misses further points near the edges by about 2 meV. As a check, the sums were repeated with those further points in the interpolation, with other random shifts. That changes the given tables of Seebeck coefficients and conductivities by 1% or less, with a coefficient's size taken as at least 86 μV/K and at most 500.", "The undoped crystal's own electrons and holes change the coefficient by 10 μV/K or more up to 10¹⁸ per cm³ at 900 K, and the second set's often at heavier doping and lower temperature too. Those values hang on the gap, and on giving electrons and holes the same relaxation time.", "The undoped values hang on the gap, and the coefficient above all on the assumption that electrons and holes have the same relaxation time. At 900 K they hold only for a perfect crystal, since a real one's defects can outnumber so few carriers. At 300 and 600 K so few carriers cross the gap that they aren't given.", "The highest power factor is sought among the dopings of 10¹⁷ to 10²¹ per cm³ that give the coefficient the carriers' own sign, and leave the Fermi level within 0.5 eV of the gap. At 300, 600 and 900 K it is still rising at one of those limits."]}, "run_times": {"this_property": ["r²SCAN single point, 2 runs (8 atoms): 9 s (48 k-points) and 26 s (200 k-points) on 4 vCPUs (AMD EPYC).", "r²SCAN single point with band energies (8 atoms, 108 k-points, bands at 118 k-points): 14 s on 16 vCPUs (AMD EPYC).", "r²SCAN single point with band energies (8 atoms, 108 k-points, bands at 18 k-points): 16 s on 4 vCPUs (AMD EPYC).", "r²SCAN+SOC single point with band energies, 7 runs (8 atoms, 96 k-points): from 11 s (bands at 4 k-points) to 43 s (bands at 109 k-points) on 16 vCPUs (AMD EPYC), summing to 2.7 min.", "Gaussian-process model of a hybrid's correction to the bands, 4 runs: 2 to 3 s each on 4 vCPUs, summing to 11 s.", "HSE06+SOC single point with band energies, 3 runs (8 atoms, 3×3×3 k-mesh, light settings): from 1.8 min (bands at 12 k-points) to 2.6 min (bands at 18 k-points) on 16 vCPUs (AMD EPYC), summing to 6.3 min.", "HSE06+SOC single point with band energies, 4 runs (8 atoms, 3×3×3 k-mesh, light settings): from 4.7 min (bands at 7 k-points) to 32 min (bands at 80 k-points) on 16 vCPUs (Intel Xeon), summing to 97 min.", "BoltzTraP2, band interpolation and Boltzmann transport, 2 runs (8 atoms, 18 bands): 25 s (220 irreducible k-points) and 34 s (180 irreducible k-points) on 4 vCPUs (Intel Xeon).", "BoltzTraP2, band interpolation and search for valleys (8 atoms, 18 bands, 180 irreducible k-points): 5 s on 4 vCPUs (Intel Xeon).", "Together these used 28 vCPU-hours."]}}